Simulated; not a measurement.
{"formula": "Y8As4PSe3", "space_group": "R-3m", "property": "plasma frequency and Fermi velocity", "method": {"name": "r²SCAN", "program": "The DFT code and BoltzTraP2 26.3.1", "known_error": "In our tests on 28 metals, its plasma frequencies missed the measured ones by 13% in the median and were mostly too high, most of all in the magnets Fe and FeSn, at 1.7 and 2.6 times the measured."}, "notes": ["BoltzTraP2 interpolated the bands from 417 irreducible k-points. The sums over the Fermi surface are at 300 K, without spin–orbit coupling. The plasma frequency is Drude's, unscreened. All electrons are taken to have one mean free path λ, which isn't calculated. Correlations that make electrons heavier are left out."], "structure": {"cell": {"a": 8.18, "c": 20.02}, "sites": [["Y", "6c", 0, 0, 0.254], ["Y", "18h", 0.1626, 0.8374, 0.5848], ["As", "3a", 0, 0, 0], ["As", "9e", 0.5, 0, 0], ["P", "3b", 0, 0, 0.5], ["Se", "9d", 0.5, 0, 0.5]], "relaxed_in": "r²SCAN", "starting_structure": "a calculated one from the Alexandria database"}, "values": {"plasma_frequency_eV": 4.52, "rms_fermi_velocity_1e5_m_per_s": 8.44, "resistivity_times_mean_free_path_1e-16_ohm_m2": 20.6, "lowest_plasma_frequency_eV": 4.47, "highest_plasma_frequency_eV": 4.54, "resistivity_times_mean_free_path_along_best_axis_1e-16_ohm_m2": 20.5, "resistivity_times_mean_free_path_along_worst_axis_1e-16_ohm_m2": 20.9}, "ground_state": {"method": "r²SCAN", "program": "dft", "energy_above_hull_meV_per_atom": 9, "magnetic_order": "none"}, "notes_on_the_results": {"notes": ["The plasma frequency is 4.54 eV in the ab plane and 4.47 along c, with a root mean square of 4.52. On their own k-mesh, these sums have 0.26 states per eV and atom at the Fermi level.", "The resistivity times λ is 20.5 × 10⁻¹⁶ Ω m² in the ab plane and 20.9 along c, with a harmonic mean of 20.6."]}, "run_times": {"this_property": ["r²SCAN single point with band energies, 7 runs (16 atoms, 5×5×5 k-mesh): from 10 s (bands at 32 k-points) to 39 s (bands at 417 k-points) on 16 vCPUs (AMD EPYC), summing to 2.9 min.", "BoltzTraP2, band interpolation and Boltzmann transport, 4 runs (16 atoms, 6 bands): from 4 s (189 irreducible k-points) to 6 s (65 irreducible k-points) on 4 vCPUs (AMD EPYC), summing to 20 s.", "Together these used 48 vCPU-minutes."]}}